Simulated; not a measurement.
{"formula": "Ca2PdPtZn", "space_group": "Imm2", "property": "optical response and colour of a metal", "method": {"name": "r²SCAN", "program": "dft", "known_error": "In our tests on 21 metals, its reflectance near 633 nm missed the measured one by 4 percentage points in the median, but by 19 to 28 in copper, TiN and AuAl₂, and in an earlier test by 38 in VN."}, "notes": ["The spectrum is that of independent particles, without local fields or spin–orbit coupling. The free electrons' damping isn't calculated, but taken as 0.1 eV. The transitions between bands are smeared by 0.1 eV, and their lifetimes, which would smooth peaks and dips, are left out.", "A reflectance is a flat surface's at normal incidence, and the colour is that of its mirror reflection in daylight. They and ε are means over polarisations. The film is free-standing and has that mean ε, and the sunlight is AM1.5G. The sphere is far smaller than the wavelength, and a value for a range is a mean over photon energy.", "The lowest plasmon is taken as the first energy at which ε₁ rises through zero with an ε₂ under 2, or under 5 if that zero is sharp. The strongest peak of energy loss can lie far higher. Over 8 eV ε₁ often grazes zero, so the plasmon can be many eV wide, and another zero could have counted. Its energy hasn't been tested against measurement."], "structure": {"cell": {"a": 4.23, "b": 8.703, "c": 5.708}, "sites": [["Ca", "4d", 0, 0.3021, 0], ["Pd", "2a", 0, 0, 0.2549], ["Pt", "2a", 0, 0, 0.7405], ["Zn", "2b", 0, 0.5, 0.4944]], "relaxed_in": "r²SCAN", "starting_structure": "a calculated one from the Open Quantum Materials Database"}, "values": {"unscreened_plasma_energy_of_free_electrons_eV": 5.12, "least_unscreened_plasma_energy_over_polarisations_eV": 4.36, "polarisation_of_plasmon_and_onset": "along a", "lowest_plasmon_eV": 8.81, "interband_onset_eV": null, "reflectance_percent": {"450 nm": 42, "550 nm": 47, "633 nm": 47, "650 nm": 50}, "permittivity_at_633_nm": {"ε1": -2.3, "ε2": 9.8}, "interband_ε2": {"0.5 eV": 31, "0.75 eV": 24, "1 eV": 24, "1.25 eV": 14, "1.5 eV": 12, "2 eV": 10, "3 eV": 8.2, "5 eV": 5.1}, "plasmonic_quality_−ε1/ε2_at_633_nm": 0.23, "colour_CIELAB": {"L*": 74, "a*": -1, "b*": 5, "C*": 5}, "sunlight_absorbed_by_an_opaque_piece_percent": 42, "daylight_through_a_10_nm_film_percent": 42, "width_of_hyperbolic_range_eV": 0.0, "absorption_of_a_small_sphere_in_water_um2_per_um3": {"400 to 700 nm": 25, "700 to 1350 nm": 8.6}, "mean_interband_ε2_from_800_to_2500_nm": 20}, "ground_state": {"method": "r²SCAN", "program": "dft", "energy_above_hull_meV_per_atom": 0, "magnetic_order": "none"}, "notes_on_the_results": {"notes": ["The free electrons' plasma energy is 5.12 eV (6.1 along a, 4.4 along b and 4.8 along c). The plasmon is given for light polarised along a, where the crystal conducts best. That polarisation's ε₁ first rises through zero at 7.57 eV, but with an ε₂ of 2.1 that is too damped to count as a plasmon. With such a loss a zero counts only if its width is under a fifth of its energy, and this one's width is 3.31 eV. The lowest zero that is sharp, or has little loss, is the plasmon at 8.81 eV. By axis, the lowest plasmons are: none under 8 eV (a zero at 7.57 eV is too damped) along a, none under 8 eV (a zero at 1.59 eV is too damped) along b and 6.96 eV (a zero at 2.12 eV is too damped) along c.", "For light polarised along a, the ε₂ of the transitions between bands is already over 1 at 0.3 eV, the lowest energy that is looked at, so no onset is given. A clear window, in which it stays under 1 just above the plasmon, is looked for only where the plasmon lies under 5 eV.", "At 633 nm, by axis, ε is −5.4 + 9.9i along a, −0.17 + 6.8i along b and −1.4 + 13i along c. Depending on the polarisation, it reflects 56% along a, 36% along b and 49% along c, a contrast of 20 points.", "The absorption of a small sphere of it in water has no strong, clear peak between 0.5 and 5 eV, but rises to 96 μm² per μm³ by 5 eV. The sphere's plasmon needs ε₁ near −3.5 and a small ε₂.", "From 2.00 eV to 4.67 eV, ε₁ is negative for one polarisation and positive for another, and that is the widest of several such stretches. But to count as hyperbolic it has to be larger in size than ε₂ in both, and no such range is 0.05 eV wide. Within that stretch it comes nearest at 3.90 eV, where ε is −0.93 + 6.2i along a, 5.1 + 6.4i along b and −4.5 + 5.6i along c."]}, "run_times": {"this_property": ["r²SCAN single point with independent-particle optics (5 atoms, 576 k-points, 51 empty bands): 33 min on 4 vCPUs (AMD EPYC)."]}}